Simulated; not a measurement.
{"formula": "Co2ZrGa", "space_group": "P6_3/mmc", "property": "magnetic ground state among collinear orders", "method": {"name": "r²SCAN", "program": "dft", "known_error": "On metals of V to Ni other than oxides and halides in our tests, it told rightly whether a magnet has a net moment or is an antiferromagnet in 82 of 96, made strong magnets' net moments 14% too large on average, and gave moments to 13 of 22 that have no magnetic order. Its competing phases and elements may have used any of our builds. Put on one zero, their energies agreed within 0.13 meV per atom in nine of ten, but about one magnetic run in fifty ended in another state."}, "notes": ["The moments are spins alone, and a site's is that within a sphere whose radius is about 0.4 of its atom's shortest bond.", "r²SCAN puts the magnetic metals Cr, Fe and Co too low in energy beside many of their compounds, so one that has been made can seem unstable, most of all where that element is among its competing phases.", "Plain r²SCAN's moments in the antiferromagnetic metals that we tested were about right where the measured ones are large, but 1 to 2 μB too high where those are about 2 μB or less. Plain r²SCAN also gives moments, small or large, to many metals that have no magnetic order."], "caution": "Some of these results are doubtful; see the notes after them.", "structure": {"cell": {"a": 4.153, "c": 7.894}, "sites": [["Co", "4f", "1/3", "2/3", 0.5987], ["Zr", "2c", "1/3", "2/3", 0.25], ["Ga", "2a", 0, 0, 0]], "relaxed_in": "r²SCAN", "starting_structure": "a calculated one from the Open Quantum Materials Database"}, "values": {"magnetic_order": "antiferromagnetic", "kind_of_order_is_decided_in_this_method": true, "net_moment_μB_per_formula_unit": 0.0, "site_moments_μB": {"Co": [1.38, -1.38], "Zr": [0.1, -0.1]}, "list_of_orders": [{"order": "the ground state's order (spins opposed in none of the Co–Co pairs at 2.39 Å and 1/3 at 2.84 Å)", "energy_meV_per_magnetic_atom": -70}, {"order": "spins opposed in none of the Co–Co pairs at 2.39 Å and 2/3 at 2.84 Å", "energy_meV_per_magnetic_atom": -36}, {"order": "spins opposed in none of the Co–Co pairs at 2.39 Å and all at 2.84 Å", "energy_meV_per_magnetic_atom": -2.7}, {"order": "parallel spins", "energy_meV_per_magnetic_atom": 0}, {"order": "spins opposed in all of the Co–Co pairs at 2.39 Å and none at 2.84 Å", "energy_meV_per_magnetic_atom": 90}]}, "ground_state": {"method": "r²SCAN", "program": "dft", "energy_above_hull_meV_per_atom": 103}, "notes_on_the_results": {"notes": ["By their coarse meshes of k-points, the list's energies can be several meV off.", "The crystal lies 103 meV per atom above another structure of this formula, one from the Materials Project in space group Fm-3m.", "Spins are parallel out to 2.39 Å, and opposed in 1/3 of the Co–Co pairs at 2.86 Å. The spins form (100) layers 1.2 to 2.4 Å apart, two up and two down.", "This is the lowest state found from ten collinear starts. The list's distances and energies, per Co, are from rougher runs with fewer k-points, on the structure relaxed from parallel spins. With the two compared states relaxed and with the full k-points, this state lies 71 meV per Co below parallel spins. The list leaves out further states, from +41 up.", "In its magnetic order, a distortion strains the crystal by up to 0.3%, which is averaged out in the structure that is given."]}}